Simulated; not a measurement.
{"series": "Ions by the loss of NH2 from Zr(NH2)X2, in the gas", "what_changes": "the ligand X", "about": "These values are gathered from the members' own records, and the series may have further members that aren't given here. A pair of members is compared in the methods that have both. The methods disagree on it if two put it in opposite orders, each by more than any stated margin, and it's otherwise too close to tell if one is within that margin. Signs are counted likewise. A percentage is null where the mean size is within the margin. Agreement between methods doesn't show that they're right.", "quantities": [{"quantity": "the threshold at 0 K of dissociative attachment, with the electron on what is lost, in eV", "methods_and_checks": ["A threshold is the least energy that an electron has to bring for the parts at rest, with no barrier or resonance calculated, and a negative one means that the step gives out energy. Single points in PySCF, in a triple-zeta basis with diffuse functions (quadruple zeta for CCSD(T)), on ωB97X-D3(BJ) structures, with a shared spin–orbit shift and, unless the value is vertical, zero-point energy. A member may never have been made. Each ion has the lowest form that any start reached. Other isomers weren't searched for, and may lie lower. Thresholds of attachment aren't checked against measurements."], "members": [{"member": "e⁻ + ZrF2(NH2) → ZrF2 + NH2⁻ (X = F)", "note": "The singlet of ZrF2 lies too close to its triplet to be sure of its spin.", "ωB97M-V": 3.95, "PBE0-D3(BJ)": 3.97, "r²SCAN-D4": 3.93, "B2GP-PLYP-D3(BJ)": 3.98, "CCSD(T)": 3.93}, {"member": "e⁻ + ZrCl2(NH2) → ZrCl2 + NH2⁻ (X = Cl)", "ωB97M-V": 3.89, "PBE0-D3(BJ)": 3.91, "r²SCAN-D4": 3.89, "B2GP-PLYP-D3(BJ)": 3.91, "CCSD(T)": 3.88}, {"member": "e⁻ + Zr(NH2)(NMe2)2 → Zr(NMe2)2 + NH2⁻ (X = NMe2, dimethylamido)", "note": "The methods disagree on the spin of Zr(NMe2)2: the triplet is lower in r²SCAN-D4, by up to 0.03 eV. The relaxed Zr(NMe2)2 is taken as the singlet in every method. In ωB97M-V, Zr(NMe2)2 is a mixture of spins (⟨S²⟩ is 0.52, against 0.00 for a pure singlet), and no energy is corrected for that.", "ωB97M-V": 3.76, "PBE0-D3(BJ)": 3.84, "r²SCAN-D4": 3.78, "B2GP-PLYP-D3(BJ)": 3.86}], "agreement": {"margin": 0.05, "all methods": {"on_each_member's_sign": {"agree": 3, "disagree": 0}, "on_each_pair's_order": {"agree": 1, "disagree": 0, "too_close_to_tell": 2}}, "PBE0-D3(BJ) against ωB97M-V": {"on_each_member's_sign": {"agree": 3, "disagree": 0}, "on_each_pair's_order": {"agree": 3, "disagree": 0}, "mean_difference": 0.04, "mean_absolute_difference_as_percent_of_the_mean_size": 1.0, "mean_absolute_difference_in_changes_between_members_as_percent_of_their_mean_size": 31.6}, "r²SCAN-D4 against ωB97M-V": {"on_each_member's_sign": {"agree": 3, "disagree": 0}, "on_each_pair's_order": {"agree": 2, "disagree": 0, "too_close_to_tell": 1}, "mean_difference": 0.0, "mean_absolute_difference_as_percent_of_the_mean_size": 0.3, "mean_absolute_difference_in_changes_between_members_as_percent_of_their_mean_size": 21.1}, "B2GP-PLYP-D3(BJ) against ωB97M-V": {"on_each_member's_sign": {"agree": 3, "disagree": 0}, "on_each_pair's_order": {"agree": 2, "disagree": 0, "too_close_to_tell": 1}, "mean_difference": 0.05, "mean_absolute_difference_as_percent_of_the_mean_size": 1.3, "mean_absolute_difference_in_changes_between_members_as_percent_of_their_mean_size": 42.1}, "CCSD(T) against ωB97M-V": {"on_each_member's_sign": {"agree": 2, "disagree": 0}, "on_each_pair's_order": {"agree": 0, "disagree": 0, "too_close_to_tell": 1}, "mean_difference": -0.015, "mean_absolute_difference_as_percent_of_the_mean_size": 0.4, "mean_absolute_difference_in_changes_between_members_as_percent_of_their_mean_size": 16.7}}}, {"quantity": "the threshold at 0 K of dissociative ionisation, in eV", "methods_and_checks": ["A threshold is the least energy that an electron has to bring for the parts at rest, with no barrier or resonance calculated, and a negative one means that the step gives out energy. Single points in PySCF, in a triple-zeta basis with diffuse functions (quadruple zeta for CCSD(T)), on ωB97X-D3(BJ) structures, with a shared spin–orbit shift and, unless the value is vertical, zero-point energy. A member may never have been made. Each ion has the lowest form that any start reached. Other isomers weren't searched for, and may lie lower. The check that follows covers only the members that are marked as within it. On 16 measured thresholds of dissociative ionisation (of halomethanes, three hydrides and three carbonyls), ωB97M-V is off by a mean of 0.25 eV (2.1%), which passes the limit of 3% that was set beforehand, as do its trends."], "members": [{"member": "e⁻ + ZrCl2(NH2) → ZrCl2⁺ + NH2 + 2 e⁻ (X = Cl)", "ωB97M-V": 11.76, "PBE0-D3(BJ)": 11.67, "r²SCAN-D4": 11.62, "B2GP-PLYP-D3(BJ)": 11.79, "CCSD(T)": 11.86}, {"member": "e⁻ + Zr(NH2)(NMe2)2 → Zr(NMe2)2⁺ + NH2 + 2 e⁻ (X = NMe2, dimethylamido)", "ωB97M-V": 9.92, "PBE0-D3(BJ)": 9.79, "r²SCAN-D4": 9.74, "B2GP-PLYP-D3(BJ)": 9.83}], "agreement": {"margin": 0.05, "all methods": {"on_each_member's_sign": {"agree": 2, "disagree": 0}, "on_each_pair's_order": {"agree": 1, "disagree": 0}}, "PBE0-D3(BJ) against ωB97M-V": {"on_each_member's_sign": {"agree": 2, "disagree": 0}, "on_each_pair's_order": {"agree": 1, "disagree": 0}, "mean_difference": -0.11, "mean_absolute_difference_as_percent_of_the_mean_size": 1.0, "mean_absolute_difference_in_changes_between_members_as_percent_of_their_mean_size": 2.2}, "r²SCAN-D4 against ωB97M-V": {"on_each_member's_sign": {"agree": 2, "disagree": 0}, "on_each_pair's_order": {"agree": 1, "disagree": 0}, "mean_difference": -0.16, "mean_absolute_difference_as_percent_of_the_mean_size": 1.5, "mean_absolute_difference_in_changes_between_members_as_percent_of_their_mean_size": 2.2}, "B2GP-PLYP-D3(BJ) against ωB97M-V": {"on_each_member's_sign": {"agree": 2, "disagree": 0}, "on_each_pair's_order": {"agree": 1, "disagree": 0}, "mean_difference": -0.03, "mean_absolute_difference_as_percent_of_the_mean_size": 0.6, "mean_absolute_difference_in_changes_between_members_as_percent_of_their_mean_size": 6.5}}}, {"quantity": "the threshold at 0 K of dissociative attachment, with the electron on what remains, in eV", "methods_and_checks": ["A threshold is the least energy that an electron has to bring for the parts at rest, with no barrier or resonance calculated, and a negative one means that the step gives out energy. Single points in PySCF, in a triple-zeta basis with diffuse functions (quadruple zeta for CCSD(T)), on ωB97X-D3(BJ) structures, with a shared spin–orbit shift and, unless the value is vertical, zero-point energy. A member may never have been made. Each ion has the lowest form that any start reached. Other isomers weren't searched for, and may lie lower. Thresholds of attachment aren't checked against measurements."], "members": [{"member": "e⁻ + ZrCl2(NH2) → ZrCl2⁻ + NH2 (X = Cl)", "ωB97M-V": 3.0, "PBE0-D3(BJ)": 3.18, "r²SCAN-D4": 3.09, "B2GP-PLYP-D3(BJ)": 3.09, "CCSD(T)": 3.02}, {"member": "e⁻ + Zr(NH2)(NMe2)2 → Zr(NMe2)2⁻ + NH2 (X = NMe2, dimethylamido)", "note": "In the reference determinant of B2GP-PLYP-D3(BJ), Zr(NMe2)2⁻ is a mixture of spins (⟨S²⟩ is 0.98, against 0.75 for a pure doublet), which makes B2GP-PLYP-D3(BJ) less sure.", "ωB97M-V": 4.08, "PBE0-D3(BJ)": 4.06, "r²SCAN-D4": 4.0, "B2GP-PLYP-D3(BJ)": 4.18}], "agreement": {"margin": 0.05, "all methods": {"on_each_member's_sign": {"agree": 2, "disagree": 0}, "on_each_pair's_order": {"agree": 1, "disagree": 0}}, "PBE0-D3(BJ) against ωB97M-V": {"on_each_member's_sign": {"agree": 2, "disagree": 0}, "on_each_pair's_order": {"agree": 1, "disagree": 0}, "mean_difference": 0.08, "mean_absolute_difference_as_percent_of_the_mean_size": 2.8, "mean_absolute_difference_in_changes_between_members_as_percent_of_their_mean_size": 18.5}, "r²SCAN-D4 against ωB97M-V": {"on_each_member's_sign": {"agree": 2, "disagree": 0}, "on_each_pair's_order": {"agree": 1, "disagree": 0}, "mean_difference": 0.005, "mean_absolute_difference_as_percent_of_the_mean_size": 2.4, "mean_absolute_difference_in_changes_between_members_as_percent_of_their_mean_size": 15.7}, "B2GP-PLYP-D3(BJ) against ωB97M-V": {"on_each_member's_sign": {"agree": 2, "disagree": 0}, "on_each_pair's_order": {"agree": 1, "disagree": 0}, "mean_difference": 0.095, "mean_absolute_difference_as_percent_of_the_mean_size": 2.7, "mean_absolute_difference_in_changes_between_members_as_percent_of_their_mean_size": 0.9}}}]}